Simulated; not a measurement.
{"formula": "Cu2GeS3", "space_group": "Cc", "property": "Seebeck coefficient against doping and temperature", "of": {"carriers": "holes"}, "method": {"name": "Boltzmann equation at a constant relaxation time, on HSE06's bands with spin–orbit coupling, as our own script fitted them to its levels and r²SCAN's", "program": "The DFT code and BoltzTraP2 26.3.1", "known_error": "In our tests on 16 doped crystals with gaps under 1 eV in r²SCAN, it missed 66 measured coefficients by 20 μV/K in the median, and nine in ten by under 70."}, "notes": ["BoltzTraP2 interpolated the bands from 493 k-points that symmetry leaves distinct, and misses further points near the edges by about 2 meV.", "Each mass is that of one parabolic band with as many holes and the same conductivity or Seebeck coefficient.", "The values without an axis are for grains of all orientations side by side. In so low a symmetry the axes are the conductivity's principal ones, which are found anew at each doping and temperature.", "While one sign of carrier conducts, the coefficient depends on how the relaxation time changes with energy, and not on its length. The second set of values has scattering in proportion to the density of states, which in doped crystals missed measurements by more, nearly always falling short, and sometimes had the wrong sign.", "Doping only moves the Fermi level in the static crystal's bands, which is crude at 10²¹ per cm³. Phonon drag and polarons are left out, and whether the crystal can be so doped or so heated isn't calculated.", "The remaining notes are on the crystal's structure and ground state.", "r²SCAN puts Cu's and Ag's filled d levels too high, so such a compound's gap is typically 0.6 to 1.1 eV too narrow, and can close."], "caution": "Some of these results are doubtful; see the notes after them.", "values": {"net_doping_per_cm3": [1e+18, 1e+19, 1e+20, 1e+21], "seebeck_coefficient_microvolt_per_K": {"300 K": [526, 331, 159, 64], "600 K": [649, 452, 263, 112], "900 K": [710, 517, 323, 148]}, "seebeck_coefficient_with_scattering_by_density_of_states_microvolt_per_K": {"300 K": [444, 252, 90, 32], "600 K": [557, 360, 175, 53], "900 K": [554, 428, 236, 81]}, "seebeck_coefficient_by_axis_microvolt_per_K": {"best conducting": {"300 K": [518, 323, 148, 52], "600 K": [628, 431, 242, 93], "900 K": [689, 494, 300, 129]}, "second": {"300 K": [547, 352, 181, 85], "600 K": [683, 485, 295, 140], "900 K": [738, 547, 370, 177]}, "third": {"300 K": [583, 388, 220, 81], "600 K": [718, 520, 325, 133], "900 K": [757, 568, 352, 168]}}, "conductivity_over_relaxation_time_1e18_per_ohm_m_s": {"300 K": [0.048, 0.47, 4.3, 33], "600 K": [0.039, 0.39, 3.7, 31], "900 K": [0.033, 0.33, 3.2, 28]}, "conductivity_over_relaxation_time_by_axis_1e18_per_ohm_m_s": {"best conducting": {"300 K": [0.11, 1.1, 9.9, 60], "600 K": [0.083, 0.82, 7.7, 54], "900 K": [0.064, 0.63, 6.1, 47]}, "second": {"300 K": [0.018, 0.18, 1.7, 21], "600 K": [0.018, 0.18, 1.8, 20], "900 K": [0.018, 0.18, 1.8, 19]}, "third": {"300 K": [0.011, 0.11, 1.2, 19], "600 K": [0.016, 0.16, 1.7, 19], "900 K": [0.018, 0.18, 1.8, 18]}}, "undoped_seebeck_coefficient_microvolt_per_K": {"600 K": -443, "900 K": -220}, "undoped_seebeck_coefficient_with_scattering_by_density_of_states_microvolt_per_K": {"600 K": -972, "900 K": -639}, "undoped_seebeck_coefficient_by_axis_microvolt_per_K": {"best conducting": {"600 K": -149, "900 K": -83}, "second": {"600 K": -772, "900 K": -381}, "third": {"600 K": -692, "900 K": -331}}, "undoped_conductivity_over_relaxation_time_1e18_per_ohm_m_s": {"600 K": 4.1e-05, "900 K": 0.0038}, "undoped_conductivity_over_relaxation_time_by_axis_1e18_per_ohm_m_s": {"best conducting": {"600 K": 6.1e-05, "900 K": 0.0058}, "second": {"600 K": 3.2e-05, "900 K": 0.003}, "third": {"600 K": 3e-05, "900 K": 0.0027}}, "undoped_carriers_of_each_sign_per_cm3": {"600 K": 290000000000000.0, "900 K": 3.8e+16}, "fermi_level_below_the_valence_band_top_eV": {"300 K": [-0.09, -0.03, 0.05, 0.2], "600 K": [-0.25, -0.13, 0.0, 0.18], "900 K": [-0.44, -0.26, -0.08, 0.15]}, "conductivity_mass_in_electron_masses": {"300 K": [0.59, 0.6, 0.65, 0.84], "600 K": [0.73, 0.73, 0.76, 0.91], "900 K": [0.85, 0.86, 0.87, 1.0]}, "seebeck_mass_in_electron_masses": {"300 K": [1.3, 1.3, 1.4, 2.2], "600 K": [1.7, 1.7, 1.8, 2.1], "900 K": [1.9, 1.9, 1.9, 2.0]}, "highest_power_factor_over_relaxation_time_1e10_W_per_m_K2_s": {"300 K": 15, "600 K": 40, "900 K": 61}, "doping_at_that_power_factor_per_cm3": {"300 K": 7e+20, "600 K": 7e+20, "900 K": 9e+20}, "seebeck_coefficient_at_that_power_factor_microvolt_per_K": {"300 K": 80, "600 K": 134, "900 K": 159}, "with_a_coefficient_of_at_least_100_microvolt_per_K": {"highest_power_factor_over_relaxation_time_1e10_W_per_m_K2_s": {"300 K": 13}, "doping_at_that_power_factor_per_cm3": {"300 K": 4e+20}, "seebeck_coefficient_at_that_power_factor_microvolt_per_K": {"300 K": 100}}, "gap_of_these_bands_eV": 1.2}, "structure": {"cell": {"a": 6.423, "b": 11.211, "c": 6.443, "beta": 109.05}, "sites": [["Cu", "4a", 0, 0.0848, 0], ["Cu", "4a", 0.0043, 0.2521, 0.4993], ["Ge", "4a", 0.02, 0.4126, 0.0186], ["S", "4a", 0.3796, 0.0824, 0.1328], ["S", "4a", 0.3807, 0.2471, 0.6259], ["S", "4a", 0.384, 0.4155, 0.1243]], "relaxed_in": "r²SCAN", "starting_structure": "a calculated one from the Materials Project"}, "ground_state": {"method": "r²SCAN", "program": "dft", "energy_above_hull_meV_per_atom": 9, "magnetic_order": "none"}, "notes_on_the_results": {"notes": ["The bands are r²SCAN's, corrected by a fit to HSE06's own levels at 40 k-points. Near the edges the fit misses a point that is left out of it by about 6 meV, on average.", "The bands have a gap of 1.20 eV, against a gap of 0.43 eV in r²SCAN with spin–orbit coupling.", "Within 0.3 eV of their top, the valence bands have maxima at Γ (one valley) and at Γ (one valley, 0.12 eV lower).", "At 900 K and light doping, the undoped crystal's own electrons and holes shrink the second set's values, which then hang on the gap.", "The undoped values hang on the gap, and the coefficient above all on the assumption that electrons and holes have the same relaxation time. At 600 and 900 K they hold only for a perfect crystal, since a real one's defects can outnumber so few carriers. At 600 K the coefficient can be tens of μV/K off, since the sums count no state over 18 kT from the Fermi level. At 300 K the gap is too wide for the sums to give them.", "The highest power factor is sought among the dopings of 10¹⁷ to 10²¹ per cm³ that give the coefficient the carriers' own sign, and leave the Fermi level within 0.5 eV of the gap. At 300 K its coefficient is under 100 μV/K in size, so the carriers' own conduction of heat would leave a poor thermoelectric."]}, "run_times": {"this_property": ["r²SCAN+SOC single point with band energies, 9 runs (12 atoms, 100 k-points): from 20 s (bands at 10 k-points) to 65 s (bands at 111 k-points) on 16 vCPUs (AMD EPYC), summing to 6.1 min.", "Gaussian-process model of a hybrid's correction to the bands, 3 runs: 3 to 4 s each on 4 vCPUs (AMD EPYC), summing to 10 s.", "HSE06+SOC single point with band energies, 3 runs (12 atoms, 3×3×3 k-mesh, light settings): from 2.0 min (bands at 9 k-points) to 3.9 min (bands at 12 k-points) on 16 vCPUs (AMD EPYC), summing to 8.8 min.", "BoltzTraP2, band interpolation and Boltzmann transport (12 atoms, 14 bands, 493 irreducible k-points): 8 s on 4 vCPUs (AMD EPYC).", "BoltzTraP2, band interpolation and search for valleys (12 atoms, 14 bands, 493 irreducible k-points): 4 s on 4 vCPUs (AMD EPYC).", "Together these used 4.0 vCPU-hours."]}}